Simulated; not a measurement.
{"material": "amorphous SiO₂/largely crystalline HfO₂ with an oxide layer of 50% P and 50% Yb, at 3.6×10¹⁴ cations/cm²", "family": "thinner and thicker dipole layers between amorphous silica and largely crystalline hafnia", "design": {"dopant": "P", "codopant": "Yb", "share": 50, "cations": 4}, "added_cations_1e14_per_cm2": {"P": 1.81, "Yb": 1.81}, "method": "Learned potentials made this structure. NEP89 quenched the two films, and PET-MAD relaxed them, and then, with every mass set to 25 u, melted the middle of the stack at 5000 K, held it at 3200 K for 4.5 ps, cooled it to 1400 K in 9 ps and then to 100 K, and relaxed it. r²SCAN in VASP at 420 eV (PAW, Γ point, dipole correction) then relaxed it for up to 12 steps, towards 0.12 eV/Å. Atoms tagged 0 stayed where the potentials put them, and those tagged 2 moved as one body. A threshold shift is the vacuum step of a blank, which is the same stack with a layer of HfO₂, less this stack's. The learned potential is poor for open 4f shells, so it melted Lu in place of Yb, and only the DFT relaxation tells the two apart. There Yb is trivalent, with its 4f electrons held in the core, so their levels are left out of the gap. In trials with P alone, at eight cations a cell, no chain of bonds joined the silica to the hafnia in 3 of 16 cells. The shift of such a cell is that of two separate faces with the oxide between them, and not of a bonded gate stack. Our DFT code has no PAW file of Eu, Gd or Yb with 4f in the core, so VASP calculated these cells. The undoped ones are our DFT code's. The blank's layer has as many cations as this one. What HSE06 adds to the blank is taken from a blank with eight. No cell was tested for whether bonds still join the silica to the hafnia.", "check_against_measurements": "At this dose the method failed its check. With La, Al and Y, mean shifts from the blank were 0.165 V off, where predicting no shift gives 0.166, though the three came out in the measured order. From the stack with no layer, which wasn't the check's zero, they were 0.05 V off. The measured values were interpolated or scaled from other doses, and the other elements and quantities are unchecked at this one. No measured shift was compared for P. No measured shift was compared for Yb.", "limits": "There is no silicon channel, gate metal or fixed charge, and the layer was put at the interface by hand. The potentials have no explicit long-range electrostatics. PET-MAD's energies favour large dipoles more than r²SCAN's do, so it probably exaggerates differences between layers. The slab's free faces can set its gap. The melt's height is fixed by an assumed volume for each oxide, which the added thickness mostly repeats.", "note": "This is one small glass. Its step scatters from glass to glass by 0.6 to 1.2 V, depending on the layer, so only the mean of many is a prediction. A state's shares are of its weight inside VASP's PAW spheres, and another division would give other shares.", "zero_of_the_shifts": "The blank only adds HfO₂ to HfO₂, which should shift nothing, yet its vacuum step lies 0.21 ± 0.05 V from that of the stack with no layer, for an unknown cause. So the zero of these shifts is unsure by about that much, and those from the blank were mostly more negative than the measured ones. This layer's mean shift is negative from the blank and positive from the stack with no layer, so the calculation doesn't show which way it moves a threshold.", "threshold_shift_of_all_cells_V": {"mean": -0.205, "standard_error": 0.078, "cells": 126, "mean_from_the_stack_with_no_layer": 0.014}, "r2SCAN": {"vacuum_step_hafnia_less_silica_eV": -0.605, "slab_gap_eV": 4.108, "highest_filled_state_shares": {"Si": 0.0, "O": 0.89, "Hf": 0.09, "P": 0.0, "Yb": 0.02}, "lowest_empty_state_shares": {"Si": 0.0, "O": 0.13, "Hf": 0.76, "P": 0.0, "Yb": 0.11}, "threshold_shift_V": -1.202, "largest_force_left_eV_per_angstrom": 0.115, "dopants": {"P": {"effective_coordination_number": 3.97, "oxygen_bond_angstrom": 1.533, "share_of_its_oxygens_on_Si": 0.12, "share_of_its_oxygens_on_Hf": 0.62}, "Yb": {"effective_coordination_number": 4.59, "oxygen_bond_angstrom": 2.187, "share_of_its_oxygens_on_Si": 0.33, "share_of_its_oxygens_on_Hf": 0.56}}, "Si_O_Si_bridges": 45, "oxygens_on_one_Si": 6, "O_O_bonds": 0}, "structure_from_the_learned_potentials": {"cell_angstrom": [10.5, 10.5, 28.0], "elements": "Si O O Si O O Si O O O O O O O O O O O Si Si O Si O O O O Si Si O O Si O O Si Si O Si O Si Si O O O O Si Si O O O O O O O Si Si O O O Si Si Si O O Si O O O Si O O O Si O Hf Hf O Hf O O O Hf O O Hf O O O O O O Hf Hf Hf O O O O Hf O Hf Hf O O Hf Hf O O Hf O Hf Hf O Hf O Hf O Hf O O O O O Hf O O Hf O O O Hf O O O O O O O O O O O Hf O Hf O O O P Yb P O O Yb O O O", "tags": "110110010111001001101111011001000100010100000111100100100011011010001010111222122112212221121211222211121221122221121111221122121121211221221112111111111111", "positions_angstrom": [[4.19, 9.825, 11.491], [3.194, 6.657, 9.775], [6.627, 9.704, 5.397], [9.435, 1.934, 11.9], [7.474, 6.234, 12.413], [6.718, 4.893, 7.591], [4.509, 2.993, 8.304], [5.893, 2.898, 9.135], [7.6, 8.615, 7.689], [0.251, 0.946, 12.314], [5.17, 5.914, 11.335], [6.934, 9.881, 9.954], [5.556, 5.339, 5.254], [1.045, 4.351, 5.915], [4.078, 9.789, 9.872], [8.348, 3.036, 8.255], [1.243, 9.675, 5.528], [7.373, 4.75, 10.185], [1.882, 6.27, 10.677], [0.204, 8.68, 6.305], [4.276, 8.337, 12.096], [7.099, 10.388, 11.481], [2.808, 0.073, 11.982], [0.828, 7.43, 10.284], [4.457, 6.346, 7.374], [8.096, 1.175, 11.438], [4.175, 6.72, 12.348], [7.862, 9.688, 6.474], [9.864, 2.401, 6.218], [1.277, 4.777, 10.379], [4.021, 10.445, 8.414], [7.293, 3.114, 5.806], [2.915, 6.08, 5.281], [0.885, 3.262, 9.906], [3.371, 5.82, 8.436], [4.822, 3.277, 6.725], [7.117, 3.914, 8.835], [7.816, 9.266, 12.403], [1.555, 5.878, 6.17], [6.778, 6.054, 10.993], [3.652, 4.265, 8.854], [3.831, 10.454, 5.294], [1.917, 5.953, 7.752], [3.85, 1.557, 8.504], [6.113, 4.17, 6.253], [1.499, 0.651, 11.217], [6.93, 7.264, 9.91], [9.557, 7.676, 13.988], [5.543, 0.127, 11.958], [1.891, 1.73, 6.147], [5.171, 9.845, 7.432], [1.846, 2.075, 10.513], [8.015, 0.734, 6.963], [0.844, 2.901, 6.651], [8.445, 8.854, 13.841], [9.223, 9.119, 5.796], [2.683, 10.059, 7.578], [0.941, 3.118, 8.265], [0.221, 8.741, 9.525], [7.644, 8.57, 9.309], [2.395, 0.167, 6.092], [2.572, 6.318, 12.162], [4.622, 6.356, 13.875], [8.362, 2.306, 6.784], [0.904, 10.07, 10.178], [4.749, 7.971, 5.375], [0.517, 7.113, 5.913], [4.431, 6.442, 5.76], [9.159, 8.655, 9.861], [0.293, 8.938, 7.912], [9.971, 2.898, 10.706], [5.069, 9.499, 5.833], [8.698, 6.722, 16.449], [6.097, 2.324, 18.635], [8.98, 0.711, 17.301], [3.698, 9.237, 20.926], [4.815, 7.488, 21.215], [6.18, 0.486, 22.688], [4.749, 7.607, 19.132], [3.696, 5.742, 20.927], [4.813, 0.487, 21.213], [7.96, 1.776, 18.497], [1.256, 9.183, 15.057], [7.479, 9.231, 22.316], [3.698, 2.239, 20.925], [10.32, 7.296, 19.058], [8.948, 5.734, 20.927], [6.224, 2.231, 20.729], [8.623, 0.481, 22.738], [7.371, 3.959, 14.607], [6.855, 8.135, 16.792], [2.23, 9.236, 22.32], [1.537, 5.585, 18.539], [3.374, 3.989, 22.739], [5.763, 2.061, 16.703], [4.937, 3.916, 19.154], [8.623, 3.98, 22.737], [4.813, 3.99, 21.213], [8.628, 7.483, 22.744], [7.475, 2.231, 22.314], [0.521, 0.428, 14.785], [7.392, 10.129, 16.685], [3.516, 5.651, 17.776], [2.228, 2.238, 22.315], [0.012, 7.681, 15.759], [0.932, 3.988, 22.689], [8.95, 9.231, 20.926], [0.737, 9.134, 18.665], [1.244, 6.191, 16.398], [10.067, 7.483, 21.218], [10.063, 3.983, 21.214], [0.979, 9.226, 20.736], [7.478, 5.732, 22.316], [10.278, 0.528, 19.022], [3.984, 9.334, 18.461], [3.379, 7.49, 22.746], [1.495, 1.845, 18.367], [5.68, 6.44, 16.405], [4.095, 1.259, 14.759], [5.005, 0.569, 19.06], [6.226, 9.229, 20.732], [6.186, 7.483, 22.689], [5.773, 0.56, 15.618], [2.008, 3.712, 18.66], [6.182, 3.986, 22.687], [2.227, 5.738, 22.319], [2.35, 0.092, 18.748], [0.974, 2.231, 20.731], [7.18, 4.58, 18.152], [8.681, 5.842, 18.298], [6.226, 5.733, 20.731], [9.178, 10.194, 14.439], [0.976, 5.732, 20.733], [10.161, 4.591, 18.774], [0.418, 1.166, 16.664], [3.374, 0.489, 22.738], [8.947, 2.23, 20.923], [1.797, 1.99, 14.473], [0.936, 7.482, 22.694], [0.932, 0.488, 22.689], [7.21, 7.263, 18.536], [5.479, 5.764, 18.476], [5.012, 9.311, 16.7], [10.064, 0.482, 21.214], [9.066, 2.647, 13.327], [6.964, 1.473, 14.188], [2.859, 1.948, 16.796], [7.986, 2.583, 14.512], [3.429, 5.77, 15.727], [3.065, 2.28, 15.314], [7.156, 8.266, 14.713], [3.474, 3.746, 15.152], [6.8, 6.01, 14.354], [8.77, 2.172, 15.752], [2.313, 8.133, 18.093], [9.939, 9.141, 17.09]]}, "structure_after_r2SCAN": {"cell_angstrom": [10.5, 10.5, 28.0], "elements": "Si O O Si O O Si O O O O O O O O O O O Si Si O Si O O O O Si Si O O Si O O Si Si O Si O Si Si O O O O Si Si O O O O O O O Si Si O O O Si Si Si O O Si O O O Si O O O Si O Hf Hf O Hf O O O Hf O O Hf O O O O O O Hf Hf Hf O O O O Hf O Hf Hf O O Hf Hf O O Hf O Hf Hf O Hf O Hf O Hf O O O O O Hf O O Hf O O O Hf O O O O O O O O O O O Hf O Hf O O O P Yb P O O Yb O O O", "tags": "110110010111001001101111011001000100010100000111100100100011011010001010111222122112212221121211222211121221122221121111221122121121211221221112111111111111", "positions_angstrom": [[4.152, 9.938, 11.468], [3.197, 6.72, 9.732], [6.627, 9.704, 5.397], [9.379, 2.102, 11.744], [7.452, 6.374, 12.38], [6.718, 4.893, 7.591], [4.509, 2.993, 8.304], [5.895, 2.898, 9.13], [7.6, 8.615, 7.689], [0.179, 1.109, 12.21], [5.165, 6.008, 11.248], [6.892, 9.977, 9.838], [5.556, 5.339, 5.254], [1.045, 4.351, 5.915], [4.028, 9.795, 9.862], [8.348, 3.036, 8.255], [1.243, 9.675, 5.528], [7.356, 4.781, 10.176], [1.906, 6.372, 10.672], [0.204, 8.68, 6.305], [4.304, 8.466, 12.087], [7.033, 10.578, 11.332], [2.757, 0.161, 11.956], [0.851, 7.542, 10.307], [4.457, 6.346, 7.374], [8.036, 1.359, 11.266], [4.233, 6.842, 12.291], [7.862, 9.688, 6.474], [9.864, 2.401, 6.218], [1.311, 4.878, 10.354], [4.021, 10.445, 8.414], [7.293, 3.114, 5.806], [2.915, 6.08, 5.281], [0.92, 3.366, 9.877], [3.371, 5.82, 8.436], [4.822, 3.277, 6.725], [7.117, 3.914, 8.835], [7.757, 9.474, 12.252], [1.555, 5.878, 6.17], [6.784, 6.116, 10.964], [3.652, 4.265, 8.854], [3.831, 10.454, 5.294], [1.917, 5.953, 7.752], [3.85, 1.557, 8.504], [6.113, 4.17, 6.253], [1.472, 0.767, 11.175], [6.948, 7.313, 9.873], [9.52, 8.006, 13.822], [5.487, 0.315, 11.835], [1.891, 1.73, 6.147], [5.171, 9.845, 7.432], [1.87, 2.189, 10.508], [8.015, 0.734, 6.963], [0.844, 2.901, 6.651], [8.414, 9.185, 13.695], [9.223, 9.119, 5.796], [2.683, 10.059, 7.578], [0.941, 3.118, 8.265], [0.214, 8.826, 9.53], [7.639, 8.633, 9.303], [2.395, 0.167, 6.092], [2.621, 6.438, 12.143], [4.732, 6.542, 13.799], [8.362, 2.306, 6.784], [0.878, 10.19, 10.131], [4.749, 7.971, 5.375], [0.517, 7.113, 5.913], [4.431, 6.442, 5.76], [9.15, 8.757, 9.86], [0.293, 8.938, 7.912], [9.967, 3.037, 10.572], [5.069, 9.499, 5.833], [8.705, 7.027, 16.221], [6.128, 2.913, 18.358], [8.942, 1.136, 17.083], [3.705, 9.806, 20.63], [4.823, 8.058, 20.919], [6.188, 1.055, 22.392], [4.775, 8.19, 18.832], [3.704, 6.311, 20.631], [4.82, 1.056, 20.916], [7.96, 2.302, 18.199], [1.195, 9.547, 14.831], [7.486, 9.8, 22.02], [3.705, 2.809, 20.629], [10.343, 7.823, 18.776], [8.956, 6.304, 20.631], [6.232, 2.801, 20.433], [8.63, 1.05, 22.442], [7.44, 4.296, 14.48], [6.724, 8.678, 16.626], [2.238, 9.805, 22.024], [1.515, 6.082, 18.293], [3.381, 4.558, 22.443], [5.704, 2.623, 16.45], [4.902, 4.46, 18.88], [8.63, 4.549, 22.441], [4.82, 4.559, 20.917], [8.635, 8.052, 22.448], [7.483, 2.8, 22.018], [0.459, 0.785, 14.591], [7.312, 10.63, 16.472], [3.48, 6.212, 17.599], [2.235, 2.807, 22.019], [-0.045, 8.076, 15.593], [0.939, 4.557, 22.393], [8.957, 9.8, 20.63], [0.73, 9.671, 18.388], [1.225, 6.635, 16.214], [10.074, 8.052, 20.922], [10.07, 4.552, 20.918], [0.986, 9.795, 20.44], [7.485, 6.301, 22.02], [10.251, 1.034, 18.772], [3.944, 9.914, 18.237], [3.387, 8.059, 22.45], [1.458, 2.336, 18.09], [5.651, 6.922, 16.251], [4.081, 1.791, 14.448], [5.007, 1.134, 18.774], [6.234, 9.798, 20.436], [6.193, 8.052, 22.393], [5.684, 1.082, 15.435], [1.949, 4.214, 18.241], [6.189, 4.555, 22.391], [2.235, 6.307, 22.023], [2.331, 0.642, 18.571], [0.982, 2.8, 20.435], [7.146, 5.061, 17.946], [8.652, 6.31, 18.112], [6.233, 6.302, 20.435], [9.122, 10.546, 14.236], [0.983, 6.301, 20.437], [10.119, 5.072, 18.64], [0.412, 1.512, 16.458], [3.381, 1.058, 22.442], [8.954, 2.8, 20.627], [1.723, 2.336, 14.209], [0.944, 8.052, 22.398], [0.939, 1.057, 22.392], [7.245, 7.778, 18.302], [5.453, 6.303, 18.259], [4.936, 9.838, 16.455], [10.071, 1.051, 20.918], [9.007, 2.947, 13.082], [6.934, 1.852, 14.007], [2.817, 2.299, 16.509], [7.996, 2.918, 14.305], [3.395, 6.197, 15.548], [2.976, 2.699, 15.041], [7.147, 8.642, 14.61], [3.269, 4.191, 14.94], [6.948, 6.359, 14.382], [8.852, 2.477, 15.48], [2.308, 8.736, 17.772], [9.856, 9.575, 16.854]]}, "run_times": ["melt and quench of 2 cells with the learned potential PET-MAD, 64 runs (156 atoms): 1,892 to 5,159 s each on 4 vCPUs (AMD EPYC, Intel Xeon).", "r²SCAN relaxation in VASP, 128 runs (156 atoms): 728 to 9,802 s each on 16 vCPUs (AMD EPYC, Intel Xeon).", "HSE06 single point in VASP, 4 runs (156 atoms): 1,035 to 1,265 s each on 16 vCPUs (AMD EPYC, Intel Xeon)."]}